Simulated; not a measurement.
{"fragment": "Al(C2H5)F2", "formula": "AlC2H5F2", "face": "Al₃Ta(110)", "about": "Part of a network of reactions for the thermal atomic layer deposition of Al3Ta on itself. The slab was cut from the crystal at rev-vdW-DF2's lattice (a = 3.846, c = 8.550 Å), and is 8.1 Å thick, with its lowest 57% of atoms held and Al outermost. In rev-vdW-DF2 it had the lowest surface energy of 23 endings of 9 low-index faces that aren't polar, each in its smallest cell, at chemical potentials midway between those of the film's equilibria with its two neighbouring solids. In rev-vdW-DF2's tests of this slab with Cl, CO and an adatom, a finer k-mesh than the energies' moved an energy of adsorption by up to 0.01 eV (0.7%), a wider cell (where the site was the same) by 0.01 eV (0.6%), and more held layers by 0.04 eV (2.3%), where the percentages are of those energies' mean size.", "method": "Plane-wave PAW DFT. rev-vdW-DF2 made the structures and vibrations, from starts that learned potentials proposed, and r²SCAN+rVV10, optB88-vdW and RPBE are single points on those structures. optB88-vdW is close kin to rev-vdW-DF2, so their agreement shows little, and RPBE has no dispersion, so it binds large fragments too weakly. A star marks what is adsorbed. Each fragment is alone in its cell on a clean face, where a film that grows is crowded and rough. Energies are electronic, with no zero-point energy unless they say so. The slab is Al66Ta18, with its lowest 48 atoms held, in a cell of 1.40 nm² by 27.5 Å, with a dipole correction. Its k-mesh is 2×2 shifted for structures and 3×3 for energies, which are extrapolated from a Gaussian smearing of 0.2 eV. Each energy had a search for lower electronic states. rev-vdW-DF2's also tested for a magnet, and the other methods have spin only where it found one. Free molecules and solids were relaxed in rev-vdW-DF2 too, in cells and meshes of their own, and each method has one cutoff for them and the slab. Atoms count as bonded within 1.22 times the sum of their covalent radii plus 0.1 Å, and hollows of different stacking aren't told apart. Wavenumbers are with the slab held still, so by the reduced mass the stretch of a bond to one of its atoms is too low, by up to about half where that atom is much the lighter.", "search": "The learned potential PET-MAD relaxed 112 starts, which were made by docking it at random sites. It then tried 96 changes to the lowest. Another learned potential relaxed 144 more starts. DFT relaxed 5 of the proposed structures.", "known_errors": ["Against 9 binding energies of H, O and small molecules on Ru, Rh and Ir, derived from measurements, the mean absolute error was 0.33 eV (29% of the mean size) in rev-vdW-DF2, 0.49 (43%) in r²SCAN+rVV10, 0.33 (29%) in optB88-vdW and 0.29 (25%) in RPBE. In rev-vdW-DF2, all of them were too strong. RPBE's error is mostly that of NH₃ and two alkanes, which it binds too weakly or not at all. In rev-vdW-DF2, 7 differences between them of over 0.2 eV (0.61 on average) were 25% off, and 100% had the right sign. So rev-vdW-DF2 missed our pass mark (0.2 eV and 25%, with differences under 50% off and 85% right in sign). Trends between faces are barely tested. No measured case had a halogen, a precursor or a large ligand, or was on Mo or a compound.", "In all 26 whole reactions that were checked against tabulated enthalpies (of metal halides, carbonyls and RuO₄), all four methods put the way from the gaseous precursor to the film too far uphill, by a mean 1.6 to 1.9 eV a molecule (47% to 57% of the mean size). Their spread doesn't show this error, and how it's shared among the steps is unknown.", "A random 75 early fragments were searched again, about three times as hard and from another seed. In rev-vdW-DF2 that found a state over 0.1 eV lower (3% of a mean formation energy) in 6 of them, by at most 0.8 eV. The larger ones among them had had about 50 to 65 starts on PET-MAD, where later ones have 112."], "adsorption_energy_eV": {"reaction": "Al(C2H5)F2(g) → Al(C2H5)F2*", "rev-vdW-DF2": -2.16, "r²SCAN+rVV10": -2.45, "optB88-vdW": -2.19, "RPBE": -1.36, "range": "1.09 eV, 53% of their mean size (0.29 eV without RPBE)", "signs": "agree"}, "formation_energy_eV": {"reaction": "Al(solid) + 2 CH4(g) + 2 HF(g) → Al(C2H5)F2* + 2.5 H2(g)", "rev-vdW-DF2": -3.42, "r²SCAN+rVV10": -3.57, "optB88-vdW": -3.74, "RPBE": -2.3, "range": "1.44 eV, 44% of their mean size (0.32 eV without RPBE)", "signs": "agree"}, "desorption": {"about": "Whole, by detailed balance with an ideal gas, assuming that every collision sticks with no barrier, on 15 sites a nm². It may react sooner. The adsorbate's atoms vibrate harmonically on a rigid slab, with imaginary modes and those under 50 cm⁻¹ raised to that, which understates the entropy of what is loosely bound.", "°C": [200, 300, 400], "rev-vdW-DF2_zero_point_change_on_adsorbing_eV": 0.0, "free_energy_of_adsorption_at_10_Pa_eV": {"rev-vdW-DF2": [-0.77, -0.49, -0.21], "r²SCAN+rVV10": [-1.06, -0.78, -0.5], "optB88-vdW": [-0.8, -0.52, -0.24], "RPBE": [0.04, 0.32, 0.6]}, "log10_rate_constant_per_s": {"rev-vdW-DF2": [-4.3, -0.4, 2.3], "r²SCAN+rVV10": [-7.4, -2.9, 0.1], "optB88-vdW": [-4.6, -0.7, 2.1], "RPBE": [4.3, 6.7, 8.3], "range": [11.7, 9.6, 8.2], "range_without_RPBE": [3.1, 2.5, 2.2]}}, "in_rev-vdW-DF2": {"bonded": "Al to 4 Al and 1 Ta; F to 1 Al (×2)", "bonds_to_the_slab_Å": {"Al1–Ta(s)": [2.82], "Al1–Al(s)": [2.85, 2.88, 3.1, 3.14], "F9–Al(s)": [1.9], "F10–Al(s)": [1.89]}, "own_bonds_Å": {"Al1–C2": 1.97, "C2–C5": 1.53, "Al1–F9": 1.86, "Al1–F10": 1.86}, "bader_charge_e": -0.85, "bader_charges_e": {"Al1": 1.82, "C2": -0.65, "C5": 0.03, "F9": -0.97, "F10": -0.96}, "work_function_eV": {"clean": 4.01, "with_it": 4.16}, "d_band_centre_of_the_bonded_atoms_when_clean_eV": 0.47, "largest_move_of_a_slab_atom_Å": 0.13, "wavenumbers_cm-1": "53 84 93 107 118 162 188 190 239 271 315 352 434 458 587 599 900 934 996 1177 1215 1358 1391 1432 1454 2894 2899 2926 2954 2962", "poses_and_their_eV_above_it_on_the_structures_mesh": [["Al to 4 Al and 1 Ta; F to 1 Al (×2)", 0.0], ["Al to 2 Al and 1 Ta; F to 1 Al (×2)", 0.01], ["Al to 2 Al and 1 Ta; F to 1 Al (×2)", 0.05]], "structure_Å": "Al1 0.00 0.00 1.57; C2 1.20 -0.14 3.13; H3 1.46 -1.21 3.25; H4 0.58 0.10 4.01; C5 2.48 0.70 3.15; H6 3.14 0.44 2.31; H7 3.06 0.57 4.07; H8 2.26 1.78 3.06; F9 -1.10 1.47 1.88; F10 -1.17 -1.42 1.86; Ta(s) 0.20 0.03 -1.24; Al(s) -1.22 2.16 0.12; Al(s) 1.57 -2.11 -0.06; Al(s) 1.57 2.17 -0.07; Al(s) -1.24 -2.12 0.11"}, "run_times": ["a search for a fragment's poses with the learned potential PET-MAD (94 atoms): 505 s on 16 vCPUs (AMD EPYC).", "relaxations with a learned potential, and not DFT (94 atoms): 39 s on one shared H100.", "rev-vdW-DF2 relaxation of a slab, 6 runs (84 to 94 atoms): 35 to 1,116 s each on 16 vCPUs (AMD EPYC, Intel Xeon).", "rev-vdW-DF2 single point on a slab, with a search for lower electronic states, 4 runs (84 to 94 atoms): 17 to 909 s each on 16 vCPUs (AMD EPYC, Intel Xeon).", "r²SCAN+rVV10 single point on a slab, with a search for lower electronic states, 2 runs (84 to 94 atoms): 101 to 152 s each on 16 vCPUs (AMD EPYC).", "optB88-vdW single point on a slab, with a search for lower electronic states, 2 runs (84 to 94 atoms): 38 to 64 s each on 16 vCPUs (AMD EPYC).", "RPBE single point on a slab, with a search for lower electronic states, 2 runs (84 to 94 atoms): 43 to 109 s each on 16 vCPUs (AMD EPYC, Intel Xeon).", "rev-vdW-DF2 force constants of an adsorbate by finite differences in the DFT code, 2 runs (94 atoms): 577 to 652 s each on 16 vCPUs (AMD EPYC)."]}